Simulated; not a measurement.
{"formula": "Sc3Pd3In2Sn", "space_group": "Amm2", "property": "Mössbauer parameters", "of": {"nucleus": "119Sn"}, "method": {"name": "r²SCAN", "program": "dft", "known_error": "In our tests its isomer shifts missed 27 measured ones by 0.12 mm/s on average, and its splittings were typically a quarter off, and too large for tin(II)."}, "notes": ["The parameters are for atoms at rest. Velocities are for the γ ray of 23.87 keV. The splitting has the sign of eQVzz, for the excited level's tabulated quadrupole moment Q of −132 mb (Stone, IAEA, INDC(NDS)-0833, 2021).", "The isomer shift is against CaSnO₃ or SnO₂, from the density at the nucleus by a straight line that is fitted to the measured shifts of 27 sites. How well it ranks similar crystals hasn't been tested.", "Spin–orbit coupling is left out, which can move the gradients at and beside In and Sn. In our tests it moved some heavy elements' by next to nothing, and Bi's in Bi₂Se₃ by over half."], "values": {"sites": {"Sn": {"isomer_shift_mm_per_s": 1.67, "quadrupole_splitting_mm_per_s": -1.1, "Vzz_1e21_V_per_m2": 12.9, "asymmetry": 0.4, "Vzz_axis": "along a"}}}, "structure": {"cell": {"a": 3.432, "b": 13.181, "c": 7.679}, "sites": [["Sc", "2a", 0, 0, 0], ["Sc", "4d", 0, 0.1993, 0.4147], ["Pd", "2a", 0, 0, 0.6027], ["Pd", "4e", 0.5, 0.1657, 0.1104], ["In", "4e", 0.5, 0.1378, 0.7487], ["Sn", "2b", 0.5, 0, 0.3325]], "relaxed_in": "r²SCAN", "starting_structure": "a guess, made by putting other elements into another crystal's structure, and relaxing or resizing it with learned potentials"}, "ground_state": {"method": "r²SCAN", "program": "dft", "energy_above_hull_meV_per_atom": 0, "magnetic_order": "none"}, "notes_on_the_results": {"notes": ["By Löwdin's projections, Sn's valence shell holds 1.38 s and 3.11 p electrons, of which the p orbital along the axis of Vzz holds 0.92 electrons, and the two across it 1.09 each on average. These counts move charge from anions to cations, so they compare only between sites with like neighbours, and to about 0.03 electron. In our tests an imbalance of under 0.2 electron followed the gradient poorly. In a few test crystals an s electron was worth about +3.6 mm/s of shift, and a p electron −0.4."]}, "run_times": {"this_property": ["r²SCAN single point with electric field gradients, 2 runs (9 atoms): 27 s (1,176 k-points) and 42 s (2,304 k-points) on 16 vCPUs (AMD EPYC).", "r²SCAN single point (9 atoms, 528 k-points): 71 s on 4 vCPUs (AMD EPYC).", "Together these used 23 vCPU-minutes."]}}